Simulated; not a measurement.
{"formula": "NiV(PO4)2", "space_group": "P2_1/m", "property": "refractive index and optical absorption", "method": {"name": "r²SCAN+U by independent particles, moved to HSE06's gap, without excitons, local fields, phonons or spin–orbit coupling", "program": "dft", "known_error": "We have no test on magnets, and in our tests on 54 other crystals with direct gaps over 1.2 eV, it missed the refractive index measured below the gap by 3% on average."}, "notes": ["The onsets share the error of HSE06's gap. In our tests on 44 magnetic insulators of 3d metals, HSE06 missed the measured gap, mostly an edge of absorption, by 0.7 eV on average, and was usually too wide.", "The remaining notes are on the crystal's structure and ground state.", "In our tests on oxides, the gap in r²SCAN with a U missed measured ones by 0.5 eV on average, and was about as often too wide as too narrow.", "r²SCAN+U can choose the wrong magnetic order, or give one to a crystal that really has none."], "caution": "Some of these results are doubtful; see the notes after them.", "values": {"refractive_index_at_long_wavelengths": 1.91, "electronic_permittivity": 3.64, "refractive_index_at_589_nm": 1.97, "refractive_index_at_589_nm_by_polarisation": {"along b": 1.84, "at 28° from a": 1.92, "at 30° from c": 2.15}, "birefringence_at_long_wavelengths": 0.253, "birefringence_at_589_nm": 0.314, "abbe_number": 15, "onset_of_direct_absorption_at_1_per_μm_eV": 3.0, "onset_above_band_gap_eV": 0.06, "onset_of_direct_absorption_at_10_per_μm_eV": 3.88, "direct_absorption_at_589_nm_per_μm": 0, "efficiency_of_an_ideal_solar_cell_0.5_μm_thick_by_direct_absorption_percent": 4.1}, "structure": {"cell": {"a": 4.769, "b": 5.767, "c": 9.713, "beta": 88.18}, "sites": [["Ni", "2e", 0.0542, 0.25, 0.2321], ["V", "2e", 0.4678, 0.25, 0.7285], ["P", "2e", 0.5907, 0.25, 0.407], ["P", "2e", 0.8776, 0.25, 0.9074], ["O", "2e", 0.1918, 0.25, 0.8649], ["O", "2e", 0.2793, 0.25, 0.3969], ["O", "2e", 0.6572, 0.25, 0.5654], ["O", "2e", 0.8391, 0.25, 0.0596], ["O", "4f", 0.2765, 0.5464, 0.1671], ["O", "4f", 0.2586, 0.5389, 0.6613]], "relaxed_in": "r²SCAN+U (U = 2.4 eV on Ni and 1 eV on V)", "starting_structure": "a calculated one from the Materials Project"}, "ground_state": {"method": "r²SCAN+U", "program": "dft", "energy_above_hull_meV_per_atom": 45, "magnetic_order": "antiferromagnetic"}, "notes_on_the_results": {"notes": ["Every transition is moved up by 1.54 eV, which makes the least direct gap 3.00 eV, as in HSE06. The band gap in HSE06 is 2.94 eV, and without phonons nothing is absorbed between the two.", "The transition across r²SCAN+U's least direct gap is weak: its Kane energy 2|p|²/m is 0.05 eV, as a mean over polarisations. That is summed over the 2 transitions within about 0.03 eV of the lowest. No transition at that point up to 3.0 eV higher has a mean Kane energy of 1 eV.", "Some polarisation reaches 1 per μm at 3.00 eV, and at 3.76 eV all of them do, a spread of 0.76 eV.", "Up to 10 eV, the mean ε₂, smoothed, has 5 peaks, of which the lowest in energy and the most prominent are 2.1 at 4.3 eV, 2.4 at 4.9 eV, 2.4 at 6.6 eV and 2.3 at 8.0 eV.", "Sunlight (AM1.5G) offers 2.2 mA/cm² above the band gap of 2.94 eV, of which a film 500 nm thick on a mirror, with no reflection at its front, absorbs 1.7. With only the radiative loss of a perfect absorber with that gap, a film's efficiency would be 4.1%. That is as uncertain as the absorption near the edge.", "The shift exceeds the gap that it corrects, so the strength of the absorption near the edge is uncertain. Where that absorption is strong, the index is uncertain too, even at long wavelengths. In a magnet one shift for all transitions is crude, and those within an ion's own shell, which colour many such crystals, are missing."]}, "run_times": {"this_property": ["HSE06 single point with band energies (48 atoms, 18 k-points, bands at 3 k-points, spin-polarised): 13 min on 32 vCPUs (AMD EPYC).", "r²SCAN+U single point with independent-particle optics, 2 runs (48 atoms, 72 k-points, spin-polarised): 2.0 min (1 k-point for the optics, 99 empty bands) and 67 min (164 empty bands) on 16 vCPUs (AMD EPYC).", "Together these used 25 vCPU-hours."]}}